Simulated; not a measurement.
{"formula": "Cu2MgSe2", "space_group": "Pnnm", "property": "Bader charges", "method": {"name": "r²SCAN, with Bader's analysis of the density", "program": "our DFT code", "known_error": "In our tests on over 100 crystals, our DFT code's and VASP's mean charges of an element differed by 0.01 e in the median, and by about 0.3 e at most, in perchlorates, where our DFT code's match a calculation with all the electrons."}, "notes": ["A Bader charge is not an oxidation state: in a salt it's usually smaller, and in an alloy it also counts how the atoms share the space.", "Our own script averages the atoms' charges, and gives any maximum of the density on a bond between two like atoms of a non-metal or metalloid to those atoms.", "The remaining notes are on the crystal's structure and ground state.", "r²SCAN puts Cu's and Ag's filled d levels too high, so such a compound's gap is typically 0.6 to 1.1 eV too narrow, and can close."], "values": {"mean_charges_e": {"Cu": 0.27, "Mg": 1.68, "Se": -1.11}, "mean_basin_volumes_Å3": {"Cu": 14.3, "Mg": 6.1, "Se": 27.9}}, "structure": {"cell": {"a": 6.532, "b": 7.006, "c": 3.952}, "sites": [["Cu", "4g", 0.1183, 0.363, 0], ["Mg", "2a", 0, 0, 0], ["Se", "4g", 0.2654, 0.6831, 0]], "relaxed_in": "r²SCAN", "starting_structure": "a calculated one from the Alexandria database"}, "ground_state": {"method": "r²SCAN", "program": "our DFT code", "energy_above_hull_meV_per_atom": 79, "magnetic_order": "none"}, "run_times": {"this_property": ["Our DFT code, r²SCAN single point with Bader charges (10 atoms, 224 k-points): 21 s on 4 vCPUs (AMD EPYC)."]}}